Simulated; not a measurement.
{"formula": "La2RhCuZn4", "space_group": "Amm2", "property": "surface energy and work function", "of": {"face": "(0 1 0)", "termination": "La2RhCuZn4, with La2RhCuZn4 at 2.12 Å beneath it as cut"}, "method": {"name": "r²SCAN on a slab", "program": "dft", "known_error": "In our r²SCAN tests, work functions were 0.2 eV too low on average and up to 0.7 (37 faces of 16 crystals), and five elements' mean surface energies within 21% of measurement; compounds' are untested."}, "notes": ["The surface stress is rough: in our test on one face of a metal, it went from 0.8 to 1.9 N/m with the mesh and the thickness.", "The cut breaks 21.9 La–Zn (3.20 to 3.34 Å), 5.5 Cu–Zn (2.62 Å), 5.5 Rh–Zn (2.63 Å), 5.5 Zn–Zn (2.94 Å), 2.7 La–Cu (3.01 Å) and 2.7 La–Rh (3.13 Å) bonds per nm², for the two new faces together.", "The slab is bare and stoichiometric. A learned potential (PET-OMat) chose its cut and starting positions, from which r²SCAN relaxed it. A reconstruction may have been missed, and no other thickness was tried."], "structure": {"cell": {"a": 7.386, "b": 4.233, "c": 9.88}, "sites": [["La", "2a", 0, 0, 0], ["La", "2b", 0.5, 0, 0.1224], ["Rh", "2a", 0, 0, 0.2666], ["Cu", "2b", 0.5, 0, 0.8387], ["Zn", "4c", 0.1989, 0, 0.7153], ["Zn", "4c", 0.3096, 0, 0.4043]], "relaxed_in": "r²SCAN", "starting_structure": "a calculated one from the Open Quantum Materials Database", "slab": {"atoms": 40, "thickness_A": 10.6, "surface_cell": {"a": 7.39, "b": 9.88, "gamma": 90.0}}}, "values": {"surface_energy_J_per_m2": 1.23, "work_function_eV": 3.34, "tensile_surface_stress_averaged_over_directions_N_per_m": 1.1, "outer_atoms_move_out_from_slab_middle_A": {"Zn": -0.13, "Cu": -0.03, "La": -0.03, "Rh": -0.12}}, "ground_state": {"method": "r²SCAN", "program": "dft", "energy_above_hull_meV_per_atom": 16, "magnetic_order": "none"}, "run_times": {"this_property": ["The learned potential PET-OMat, first guess at the structure, which DFT may not use (8 atoms): 9 s on 4 vCPUs (Intel Xeon).", "The learned potential PET-OMat, screening and relaxations of candidate slabs, 3 runs (at most 112 atoms): from 30 s (1 face) to 4.0 min (14 faces) on 16 vCPUs (AMD EPYC), summing to 5.4 min.", "r²SCAN relaxation in a fixed cell, 5 runs (cell with vacuum): from 27 s (16 atoms, 81 k-points, 6 steps) to 1.8 min (32 atoms, 36 k-points, 7 steps) on 16 vCPUs, summing to 5.6 min.", "r²SCAN single point, 10 runs: from 29 s (8 atoms, 1,521 k-points) to 2.1 min (16 atoms, 169 k-points, cell with vacuum) on 16 vCPUs, summing to 12 min.", "Together these used 6.1 vCPU-hours.", "These runs were for 5 cuts of its faces together."]}}